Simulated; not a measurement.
{"formula": "HfCl4", "space_group": "P2/c", "property": "effective masses", "method": {"name": "r²SCAN+rVV10 without spin–orbit coupling or phonons, as the bare bands' conductivity masses, averaged over each edge's carriers at 300 K", "program": "The DFT code and BoltzTraP2 26.3.1"}, "notes": ["A carrier's mass is the harmonic mean over directions.", "The distance to the next band is the least at one k-point, among the states within 0.1 eV of the edge.", "Coordinates of k are in the reciprocal axes of the conventional cell.", "The remaining notes are on the crystal's structure and ground state.", "The gap of a halide in r²SCAN+rVV10 is typically 25 to 35% too narrow, by our tests."], "caution": "Some of these results are doubtful; see the notes after them.", "values": {"electron_mass_mₑ": 3.3, "electron_masses_by_direction_mₑ": {"along c": 2.0, "along b": 4.5, "normal to the bc plane": 5.4}, "electron_density_of_states_mass_mₑ": 5.0, "effective_density_of_conduction_states_at_300_K_per_cm3": 2.8e+20, "conduction_bottom_at": "near k = (0.37, 0, −0.48)", "distance_to_the_next_conduction_band_eV": 0.0, "hole_mass_mₑ": 2.6, "hole_masses_by_direction_mₑ": {"at 3° from [101]": 1.7, "along b": 1.8, "at 4° from [10−1]": 44}, "hole_density_of_states_mass_mₑ": 4.3, "effective_density_of_valence_states_at_300_K_per_cm3": 2.2e+20, "valence_top_at": "Γ", "distance_to_the_next_valence_band_eV": 0.0}, "structure": {"cell": {"a": 6.282, "b": 7.313, "c": 6.172, "beta": 108.92}, "sites": [["Hf", "2e", 0, 0.1646, 0.25], ["Cl", "4g", 0.2292, 0.1094, 0.9966], ["Cl", "4g", 0.2557, 0.3661, 0.4829]], "relaxed_in": "r²SCAN+rVV10", "starting_structure": "a measured one from the Crystallography Open Database"}, "ground_state": {"method": "r²SCAN+rVV10", "program": "dft", "energy_above_hull_meV_per_atom": 0, "magnetic_order": "none"}, "notes_on_the_results": {"on_the_method": {"known_error": "We have no test on bands as narrow as its electrons', whose masses depend strongly on the functional, and whose real carriers often hop as small polarons, while in our tests the holes' masses of nine semiconductors were 13% off HSE06's."}}, "run_times": {"this_property": ["r²SCAN+rVV10 single point with band energies, 5 runs (10 atoms, 40 k-points): from 7 s (bands at 63 k-points) to 17 s (bands at 279 k-points) on 16 vCPUs (AMD EPYC), summing to 65 s.", "r²SCAN+rVV10 single point with band energies (10 atoms, 40 k-points, bands at 1 k-point): 11 s on 4 vCPUs (AMD EPYC).", "BoltzTraP2, band interpolation and Boltzmann transport (10 atoms, 9 bands, 571 irreducible k-points): 6 s on 4 vCPUs (Intel Xeon).", "Together these used 18 vCPU-minutes."]}}